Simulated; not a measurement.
{"formula": "CuGe2As3", "space_group": "Cc", "property": "surface energy and work function", "of": {"face": "(0 0 1)", "terminations": ["CuGe2, with 3 As at 0.80 Å beneath it as cut", "3 As, with CuGe2 at 0.80 Å beneath it as cut"]}, "method": {"name": "r²SCAN on a slab", "program": "dft", "known_error": "In our r²SCAN tests, work functions were 0.2 eV too low on average and up to 0.7 (37 faces of 16 crystals), and five elements' mean surface energies within 21% of measurement; compounds' are untested."}, "notes": ["The surface stress is rough: in our test on one face of a metal, it went from 0.8 to 1.9 N/m with the mesh and the thickness.", "The cut breaks 4.9 Ge–As (2.49 Å) and 2.5 Cu–As (2.34 Å) bonds per nm², for the two new faces together.", "The slab's two sides differ, so its energy and stress are their means, and any pair of numbers is in the order of the terminations.", "The slab is bare and stoichiometric. A learned potential (PET-OMat) chose its cut and starting positions, from which r²SCAN relaxed it, with its middle held. A reconstruction may have been missed, and no other thickness was tried."], "structure": {"cell": {"a": 6.841, "b": 11.891, "c": 6.861, "beta": 109.19}, "sites": [["Cu", "4a", 0, 0.0835, 0], ["Ge", "4a", 0.0003, 0.2486, 0.509], ["Ge", "4a", 0.0206, 0.4179, 0.0104], ["As", "4a", 0.3654, 0.0818, 0.128], ["As", "4a", 0.3848, 0.254, 0.6248], ["As", "4a", 0.3942, 0.4224, 0.1394]], "relaxed_in": "r²SCAN", "starting_structure": "a calculated one from the Alexandria database", "slab": {"atoms": 24, "thickness_A": 13.0, "surface_cell": {"a": 6.84, "b": 6.86, "gamma": 60.1}}}, "values": {"mean_surface_energy_J_per_m2": 0.7, "work_function_eV": [4.59, 5.61], "mean_tensile_surface_stress_averaged_over_directions_N_per_m": 0.7, "outer_atoms_move_out_from_slab_middle_A": [{"Cu": -0.62, "Ge": {"least": -0.25, "greatest": 0.41}}, {"As": {"least": -0.09, "greatest": 0.11}}]}, "ground_state": {"method": "r²SCAN", "program": "dft", "energy_above_hull_meV_per_atom": 0, "magnetic_order": "none"}, "run_times": {"this_property": ["The learned potential PET-OMat, first guess at the structure, which DFT may not use (12 atoms): 8 s on 4 vCPUs (AMD EPYC).", "The learned potential PET-OMat, screening and relaxations of candidate slabs, 3 runs (at most 112 atoms): from 28 s (1 face) to 4.2 min (15 faces) on 16 vCPUs, summing to 5.5 min.", "r²SCAN relaxation in a fixed cell (24 atoms, 36 k-points, cell with vacuum, 8 steps): 7 s on one H100 GPU.", "r²SCAN relaxation in a fixed cell (24 atoms, 36 k-points, cell with vacuum, 6 steps): 7.3 min on 4 vCPUs (Intel Xeon Platinum 8488C).", "r²SCAN single point (24 atoms, 64 k-points, cell with vacuum): 53 s on 16 vCPUs (AMD EPYC).", "r²SCAN single point, 3 runs: from 2.3 min (12 atoms, 704 k-points) to 8.0 min (24 atoms, 64 k-points, cell with vacuum) on 4 vCPUs (Intel Xeon), summing to 16 min.", "r²SCAN relaxation in a fixed cell, 2 runs (cell with vacuum): 2.4 min (24 atoms, 36 k-points, 9 steps) and 5.0 min (48 atoms, 18 k-points, 6 steps) on 16 vCPUs (Intel Xeon).", "r²SCAN single point, 4 runs: from 82 s (12 atoms, 768 k-points) to 2.8 min (24 atoms, 384 k-points) on 16 vCPUs (Intel Xeon), summing to 8.5 min.", "Together these used 7.5 vCPU-hours and 7 s of an H100.", "These runs were for 4 cuts of its faces together."]}}